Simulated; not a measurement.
{"formula": "BaLaScO4", "space_group": "I4mm", "property": "band gap", "method": {"name": "HSE06, without phonons or spin–orbit coupling, but for the values that name the coupling", "program": "dft", "known_error": "In our tests on crystals other than halides to which it gave 4 to 6 eV, HSE06 missed 14 measured band gaps by 0.4 eV on average, nearly always too narrow, and 28 edges of absorption by as much, either way."}, "notes": ["HSE06's band edges were sought on its k-mesh, at points where the ground state's bands lie at or near their edges, and where its own levels pointed to a narrower gap. So a place that symmetry doesn't fix is usually taken from those bands, and is only rough.", "Coordinates of k are in the reciprocal axes of the conventional cell."], "structure": {"cell": {"a": 4.08, "c": 12.904}, "sites": [["Ba", "2a", 0, 0, 0], ["La", "2a", 0, 0, 0.2857], ["Sc", "2a", 0, 0, 0.6454], ["O", "2a", 0, 0, 0.4697], ["O", "2a", 0, 0, 0.8097], ["O", "4b", 0, 0.5, 0.1585]], "relaxed_in": "r²SCAN", "starting_structure": "a calculated one from the Alexandria database"}, "values": {"band_gap_eV": 4.42, "gap_type": "indirect", "valence_top_at": "near k = (0.23, 0, 0)", "conduction_bottom_at": "zone-boundary point k = (0, 0, 1)", "least_direct_gap_eV": 4.6, "least_direct_gap_at": "zone-boundary point k = (0, 0, 1)", "band_gap_with_spin_orbit_eV": 4.42}, "ground_state": {"method": "r²SCAN", "program": "dft", "energy_above_hull_meV_per_atom": 47, "band_gap_eV": 3.38, "magnetic_order": "none"}, "notes_on_the_results": {"notes": ["Spin–orbit coupling doesn't change the gap in r²SCAN on this structure, and so is taken not to change HSE06's."]}, "run_times": {"this_property": ["HSE06 single point with band energies (7 atoms, 75 k-points, bands at 7 k-points): 12 s on 16 vCPUs (AMD EPYC).", "r²SCAN+SOC single point with band energies (7 atoms, 100 k-points, with a search for the band edges over many further k-points): 14 s on 16 vCPUs (AMD EPYC).", "Together these used 6.9 vCPU-minutes.", "Of these, the runs added for a study of the band edges with spin–orbit coupling (methods run: r²SCAN+SOC) used 3.7 vCPU-minutes.", "A calculation may also rest on runs that weren't added for it."]}}